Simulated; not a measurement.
{"formula": "TaRh3", "space_group": "Pm-3m", "property": "relaxed structure and ground state", "method": {"name": "vdW-DF2", "program": "VASP 6.6.1", "in_general": "The crystal is relaxed with density functional theory in VASP, a plane-wave PAW code, using vdW-DF2, a nonlocal van der Waals functional, with spin. DFT starts from a learned potential's guess (PET-MAD or PET-OMat) where that lies near the starting structure, and from the starting structure too where the guess goes far. A few collinear magnetic orders are tried wherever a moment survives, and the relaxation keeps the starting symmetry unless such an order lowers it. All this is at 0 K, for perfectly ordered crystals, without zero-point energy, spin–orbit coupling or a Hubbard U. VASP gives the energies, forces and stresses, and our own optimiser moves the atoms and the cell, with the stress corrected for the finite cutoff."}, "values": {"volume_Å3_per_atom": 15.88, "density_g_per_cm3": 12.8, "formation_energy_eV_per_atom": -0.564, "band_gap_eV": 0.0, "magnetic_order": "none"}, "structure": {"cell": {"a": 3.99}, "sites": [["Ta", "1a", 0, 0, 0], ["Rh", "3c", 0, 0.5, 0.5]], "relaxed_in": "vdW-DF2", "starting_structure": "a measured one from the Crystallography Open Database", "before_relaxation": {"space_group": "Pm-3m", "cell": {"a": 3.86}, "sites": [["Ta", "1a", 0, 0, 0], ["Rh", "3c", 0, 0.5, 0.5]]}}, "measured": ["Measured at an unlisted temperature: a = 3.860 Å (Transactions of the American Institute of Mining, Metallurgical and Petroleum Engineers 215, 976, 1959; COD 1537859). The relaxed volume is 10.4% larger."], "notes_on_the_results": {"notes": ["Relaxed TaRh₃: space group Pm-3m, 4 atoms in the primitive cell, 15.88 Å³ per atom, 12.80 g/cm³", "Neighbours: Ta has 12 Rh at 2.82 Å [cuboctahedron]. Rh has 4 Ta at 2.82 Å and 8 Rh at 2.82 Å [cuboctahedron]. The shortest Ta–Ta distance is 3.99 Å.", "Formation energy: −0.564 eV per atom, from bcc Ta (space group Im-3m) and fcc Rh (space group Fm-3m).", "Magnetism: no moments. No lower state came from starting with parallel spins.", "Band gap (vdW-DF2): none, so it is a metal. The density of states at the Fermi level, averaged over about 0.1 eV, is 0.61 per eV per atom."]}, "run_times": {"this_calculation": ["VASP, vdW-DF2 single point, 3 runs (4 atoms, light settings): from 13 s (500 k-points) to 47 s (500 k-points, spin-polarised) on 16 vCPUs (AMD EPYC), summing to 84 s.", "The learned potential PET-OMat, finite-difference Hessian to precondition DFT's relaxation, 2 runs (4 atoms): 6 to 7 s each on 4 vCPUs (AMD EPYC).", "VASP, vdW-DF2 relaxation, 2 runs (4 atoms, 3 steps): 50 s (500 k-points) and 76 s (13×13×13 k-mesh) on 16 vCPUs (AMD EPYC).", "VASP, vdW-DF2 single point with band energies (4 atoms, 686 k-points, bands at 100 k-points): 37 s on 16 vCPUs (Intel Xeon).", "Together these used 67 vCPU-minutes."]}}